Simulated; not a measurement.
{"formula": "LaY3Al4O12", "space_group": "R32", "property": "spin–orbit splittings at the band edges", "method": {"name": "r²SCAN with spin–orbit coupling", "program": "dft", "known_error": "In our tests on 11 semiconductors with no atom heavier than tellurium, r²SCAN's split-off energies were typically 5% under the measured ones (in Carrier and Wei, arXiv:cond-mat/0403409), while its gaps are usually too narrow, and its spin splittings have had only one test against measurement (Sakano et al., arXiv:1205.3005)."}, "notes": ["The bands, and so the gap, were made self-consistent with spin–orbit coupling, with no atom moved.", "Coordinates of k are in the reciprocal axes of the conventional cell.", "The remaining notes are on the crystal's structure and ground state.", "The gap in r²SCAN is typically 20 to 30% too narrow, by our tests."], "values": {"r²SCAN_gap_without_the_coupling_eV": 5.37, "r²SCAN_gap_with_the_coupling_eV": 5.35, "valence_top_at": "Γ", "conduction_bottom_at": "near k = (0, 0, 0.5)", "valence_spin_splitting_meV": 0, "valence_spin_splitting_coefficient_α_eV_Å": "under 0.05", "conduction_spin_splitting_meV": 26}, "structure": {"cell": {"a": 5.29, "c": 25.536}, "sites": [["La", "3a", 0, 0, 0], ["Y", "3b", 0, 0, 0.5], ["Y", "6c", 0, 0, 0.2491], ["Al", "6c", 0, 0, 0.1258], ["Al", "6c", 0, 0, 0.3757], ["O", "9d", 0.4523, 0, 0], ["O", "9e", 0.4273, 0, 0.5], ["O", "18f", 0.0031, 0.5731, 0.2485]], "relaxed_in": "r²SCAN", "starting_structure": "a guess, made by putting other elements into another crystal's structure, and relaxing or resizing it with learned potentials"}, "ground_state": {"method": "r²SCAN", "program": "dft", "energy_above_hull_meV_per_atom": 30, "magnetic_order": "none"}, "notes_on_the_results": {"notes": ["Without the coupling, the valence edge at Γ has three levels within 226 meV. With it, the second pair of levels there lies 194 meV lower than the first, and the third 271 meV lower. The closest fit to one threefold level has a split-off energy of 100 meV. That doesn't count as a value, since unrelated levels can fit an energy so far under their spread by chance.", "Without the coupling, the conduction edge isn't a threefold level that lies clear of the other bands, so it gets no split-off energy.", "Spins at the valence edge: the band's two branches lie within 1 meV of each other. Near Γ they have no splitting that is linear in k, or one with a coefficient under 0.05 eV Å. The fit gives about 0.005, which is too small to be resolved here.", "Spins at the conduction edge: the band's two branches lie 26 meV apart. The edge lies 0.123 Å⁻¹ from Γ, where time reversal makes them meet, and 37 meV lower than the band there. That is more than the splitting, so the edge has been moved by something else, and no linear coefficient describes it. Close to Γ the band's branches part by 2αk, with α of 0.66 eV Å along [0 0 1] and next to nothing across it, which doesn't count as the edge's."]}, "run_times": {"this_property": ["r²SCAN+SOC single point with band energies (20 atoms, 49 k-points, with a search for the band edges over many further k-points): 31 s on 16 vCPUs (AMD EPYC)."]}}